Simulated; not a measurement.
{"material": "Cd(0001) on Ta-ended Ta₂AlC(0001) (211 MAX structure)", "family": "metal films on conducting carbides and nitrides", "design": {"metal": "Cd(0001)", "substrate": "Ta2AlC(0001):Ta"}, "interface": "Cd(0001) on Ta-ended Ta₂AlC(0001) (211 MAX structure)", "metal_structure": "hcp", "model": "A clean film on a clean face, at 0 K. It is strained to a common cell with at least six of its atoms to a layer, and never to a smaller one or a multiple of that, even where the two lattices match, so it usually meets the face at many different sites. The work of adhesion is the work to part them, or twice the metal's surface energy if that is less. The contact angle follows from it by the Young–Dupré equation.", "method": "r²SCAN+rVV10 with PAW at 450 eV, in the DFT code. The learned potential PET-MAD searched for the face's reconstruction and the film's placing, and DFT relaxed the lowest that it found, with the ceramic's lower half held and the film's outer layers rigid. There is no dipole correction. Each material's crystal and surface energy, and an insulator's band edges, were calculated once beforehand, and aren't among this design's timed runs.", "check_against_measurements": {"summary": "The work of adhesion was compared with published wetting, mostly read at second hand (Samsonov 1980, Xiao 1996, Nicholas 1998, Frage 2002, and others). Nearly all is of liquid drops, whose works were divided by 0.78, the median ratio of the liquids' measured tensions to the calculated surface energies. Only six pairs on these crystals were scored, too few for a verdict. Changes between Ag, Cu, Co and Ni on TiN were 0.89 J/m² off, against 1.68 for predicting none. The one change of substrate was 2.7 J/m² off, against a single doubtful angle for Co on ZrN, so the least change is supported only for a change of metal. On TiN and TiC, Ag, Cu, Co and Sn came out 0.5 to 1.2 J/m² too high. Pairs that reacted in the laboratory or were disputed were left out, though some are allowed here, such as Co on TiC. The angle was not scored, and the height is unchecked. Those six are all on the rock salt structure. Two that were found later, Cu on Mo₂C and Ag on Ti₂SnC, were missed by 0.1 and 0.2 J/m². The second was calculated to wet fully, so its value is just twice silver's surface energy. The other structures are unchecked, as are films of Sb, Bi and compounds.", "properties": {"work of adhesion": {"bar": "missed, with an error in a change of 1.30 J/m² where at most 0.45 was allowed, on 4 independent changes where 8 were needed", "least_change_taken_as_resolved": "1.5 J/m²"}}}, "known_limit": "The work to part is the strained film's, while the metal's surface energy is the unstrained one. The contact angle, the cap on the work of adhesion and any interface energy therefore mix the two, and may be biased where the strain changes the film's area by over 5%, as it does in this cell. The size of that bias wasn't calculated.", "warnings": ["This face's ending names its highest atoms, or an ionic crystal's highest cation, which needn't make up its whole outer plane."], "caution": "Some of these results are doubtful; see the notes after them.", "work_of_adhesion_J_per_m2": 0.92, "work_to_part_J_per_m2": 3.16, "work_to_part_before_sides_relax_J_per_m2": 3.32, "work_to_part_by_PET_MAD_J_per_m2": 2.8, "given_back_as_sides_relax_J_per_m2": {"film": 0.15, "ceramic": 0.01}, "contact_angle_degrees": 0, "metal_surface_energy_J_per_m2": 0.46, "ceramic_surface_energy_mean_of_both_faces_J_per_m2": 2.78, "first_layer_above_highest_ceramic_atom_angstrom": 2.44, "first_layer_to_nearest_ceramic_atom": {"Cd–Al": {"least_angstrom": 7.34, "mean_angstrom": 7.37, "film_atoms": 7, "film_atoms_near_the_least": 7, "near_means_within_angstrom": 0.35}, "Cd–Ta": {"least_angstrom": 2.98, "mean_angstrom": 3.0, "film_atoms": 7, "film_atoms_near_the_least": 7, "near_means_within_angstrom": 0.35}, "Cd–C": {"least_angstrom": 4.03, "mean_angstrom": 4.06, "film_atoms": 7, "film_atoms_near_the_least": 7, "near_means_within_angstrom": 0.35}}, "in_the_top_angstrom_of_a_cell_of_the_bare_face": "1 Ta", "area_angstrom2": 57.1, "film_principal_strains": [0.0336, 0.0336], "angle_as_laid_between_film_shortest_in_plane_bond_and_face_shortest_repeat_degrees": 21.8, "k_mesh": [4, 4, 1], "crystals": ["Ta₂AlC is indexed in P63/mmc, with a = 3.069 Å, c = 13.909 Å, as DFT relaxed it. It started from the Materials Project's entry mp-1025441, which PET-MAD relaxed first."], "structure_relaxed_by_PET_MAD": {"cell_angstrom": [[-6.137, -5.315, 0.0], [1.534, -7.973, 0.0], [0.0, 0.0, 33.241]], "elements": ["Al", "Al", "Al", "Al", "Al", "Al", "Al", "Ta", "Ta", "Ta", "Ta", "Ta", "Ta", "Ta", "C", "C", "C", "C", "C", "C", "C", "Ta", "Ta", "Ta", "Ta", "Ta", "Ta", "Ta", "Al", "Al", "Al", "Al", "Al", "Al", "Al", "Ta", "Ta", "Ta", "Ta", "Ta", "Ta", "Ta", "C", "C", "C", "C", "C", "C", "C", "Ta", "Ta", "Ta", "Ta", "Ta", "Ta", "Ta", "Cd", "Cd", "Cd", "Cd", "Cd", "Cd", "Cd", "Cd", "Cd", "Cd", "Cd", "Cd", "Cd", "Cd", "Cd", "Cd", "Cd", "Cd", "Cd", "Cd", "Cd", "Cd", "Cd", "Cd", "Cd", "Cd", "Cd", "Cd"], "positions_angstrom": [[-3.071, -8.857, 5.5], [-4.606, -6.2, 5.5], [-1.537, -6.2, 5.5], [-3.071, -3.542, 5.5], [-0.003, -3.542, 5.5], [-0.003, -8.857, 5.5], [-4.606, -11.515, 5.5], [-1.54, -9.741, 7.719], [-3.074, -7.084, 7.719], [-0.006, -7.084, 7.719], [-1.54, -4.426, 7.719], [-4.609, -9.741, 7.719], [-0.006, -1.768, 7.719], [-4.609, -4.426, 7.719], [-3.072, -10.629, 8.976], [-4.606, -7.971, 8.976], [-1.537, -7.971, 8.976], [-3.072, -5.314, 8.976], [-0.003, -5.314, 8.976], [-1.537, -2.656, 8.976], [1.532, -7.971, 8.976], [-3.069, -8.858, 10.237], [-4.603, -6.201, 10.237], [-1.534, -6.201, 10.237], [-3.069, -3.543, 10.237], [0.0, -3.543, 10.237], [0.0, -8.858, 10.237], [-4.603, -11.516, 10.237], [-1.54, -9.75, 12.49], [-3.075, -7.091, 12.49], [-0.007, -7.093, 12.491], [-1.541, -4.434, 12.491], [-4.61, -9.749, 12.49], [-0.007, -1.775, 12.49], [-4.61, -4.433, 12.491], [-3.074, -8.866, 14.732], [-4.609, -6.206, 14.734], [-1.54, -6.207, 14.734], [-3.074, -3.548, 14.734], [-0.005, -3.546, 14.733], [-0.005, -8.864, 14.736], [-4.611, -11.521, 14.734], [-3.072, -10.637, 15.999], [-4.608, -7.978, 15.997], [-1.541, -7.984, 15.997], [-3.074, -5.322, 15.998], [-0.006, -5.323, 15.998], [-1.534, -2.665, 15.998], [-6.143, -5.318, 15.998], [-1.533, -9.758, 17.261], [-3.073, -7.094, 17.253], [-0.014, -7.097, 17.262], [-1.541, -4.437, 17.254], [-4.61, -9.75, 17.246], [-0.002, -1.77, 17.262], [-4.61, -4.434, 17.254], [-10.712, -11.528, 19.718], [-3.051, -8.915, 19.677], [-7.674, -11.514, 19.72], [-4.664, -11.519, 19.687], [-6.132, -14.186, 19.732], [-6.127, -8.82, 19.684], [-7.701, -16.858, 19.722], [-5.902, -6.594, 22.299], [-6.267, -9.641, 22.414], [-9.125, -10.681, 22.255], [-6.643, -12.589, 22.285], [-9.61, -13.657, 22.432], [-7.185, -15.552, 22.299], [-3.777, -11.443, 22.4], [-10.231, -12.09, 24.955], [-4.532, -9.812, 24.955], [-7.382, -10.951, 24.955], [-4.97, -12.849, 24.955], [-7.82, -13.988, 24.955], [-6.943, -7.913, 24.955], [-8.258, -17.025, 24.955], [-5.847, -6.521, 27.741], [-6.286, -9.559, 27.741], [-9.135, -10.698, 27.741], [-6.724, -12.596, 27.741], [-9.574, -13.735, 27.741], [-7.162, -15.633, 27.741], [-3.874, -11.457, 27.741]]}, "structure_relaxed_by_DFT": {"cell_angstrom": [[-6.137, -5.315, 0.0], [1.534, -7.973, 0.0], [0.0, 0.0, 33.241]], "elements": ["Al", "Al", "Al", "Al", "Al", "Al", "Al", "Ta", "Ta", "Ta", "Ta", "Ta", "Ta", "Ta", "C", "C", "C", "C", "C", "C", "C", "Ta", "Ta", "Ta", "Ta", "Ta", "Ta", "Ta", "Al", "Al", "Al", "Al", "Al", "Al", "Al", "Ta", "Ta", "Ta", "Ta", "Ta", "Ta", "Ta", "C", "C", "C", "C", "C", "C", "C", "Ta", "Ta", "Ta", "Ta", "Ta", "Ta", "Ta", "Cd", "Cd", "Cd", "Cd", "Cd", "Cd", "Cd", "Cd", "Cd", "Cd", "Cd", "Cd", "Cd", "Cd", "Cd", "Cd", "Cd", "Cd", "Cd", "Cd", "Cd", "Cd", "Cd", "Cd", "Cd", "Cd", "Cd", "Cd"], "positions_angstrom": [[-3.071, -8.857, 5.5], [-4.606, -6.2, 5.5], [-1.537, -6.2, 5.5], [-3.071, -3.542, 5.5], [-0.003, -3.542, 5.5], [-0.003, -8.857, 5.5], [-4.606, -11.515, 5.5], [-1.54, -9.741, 7.719], [-3.074, -7.084, 7.719], [-0.006, -7.084, 7.719], [-1.54, -4.426, 7.719], [-4.609, -9.741, 7.719], [-0.006, -1.768, 7.719], [-4.609, -4.426, 7.719], [-3.072, -10.629, 8.976], [-4.606, -7.971, 8.976], [-1.537, -7.971, 8.976], [-3.072, -5.314, 8.976], [-0.003, -5.314, 8.976], [-1.537, -2.656, 8.976], [1.532, -7.971, 8.976], [-3.069, -8.858, 10.237], [-4.603, -6.201, 10.237], [-1.534, -6.201, 10.237], [-3.069, -3.543, 10.237], [0.0, -3.543, 10.237], [0.0, -8.858, 10.237], [-4.603, -11.516, 10.237], [-1.531, -9.74, 12.451], [-3.066, -7.082, 12.451], [0.002, -7.083, 12.451], [-1.532, -4.424, 12.451], [-4.6, -9.74, 12.451], [0.003, -1.767, 12.451], [-4.601, -4.425, 12.451], [-3.065, -8.856, 14.688], [-4.6, -6.196, 14.688], [-1.533, -6.197, 14.689], [-3.067, -3.542, 14.688], [0.001, -3.539, 14.688], [0.002, -8.856, 14.687], [-4.602, -11.514, 14.688], [-3.064, -10.626, 15.946], [-4.601, -7.965, 15.944], [-1.534, -7.974, 15.944], [-3.067, -5.31, 15.951], [-0.001, -5.313, 15.948], [-1.525, -2.654, 15.944], [-6.138, -5.306, 15.943], [-1.519, -9.749, 17.172], [-3.062, -7.083, 17.166], [-0.01, -7.089, 17.173], [-1.532, -4.421, 17.171], [-4.601, -9.738, 17.15], [0.006, -1.753, 17.172], [-4.606, -4.423, 17.17], [-10.707, -11.52, 19.625], [-3.038, -8.893, 19.583], [-7.663, -11.496, 19.632], [-4.655, -11.511, 19.591], [-6.129, -14.177, 19.638], [-6.114, -8.802, 19.591], [-7.7, -16.847, 19.636], [-5.904, -6.606, 22.226], [-6.297, -9.624, 22.345], [-9.137, -10.698, 22.216], [-6.621, -12.575, 22.225], [-9.614, -13.673, 22.37], [-7.209, -15.535, 22.234], [-3.786, -11.455, 22.338], [-10.226, -12.087, 24.887], [-4.527, -9.809, 24.887], [-7.376, -10.948, 24.887], [-4.965, -12.846, 24.887], [-7.815, -13.985, 24.887], [-6.938, -7.911, 24.887], [-8.253, -17.022, 24.887], [-5.842, -6.519, 27.672], [-6.28, -9.556, 27.672], [-9.13, -10.695, 27.672], [-6.719, -12.593, 27.672], [-9.568, -13.732, 27.672], [-7.157, -15.63, 27.672], [-3.869, -11.454, 27.672]]}, "work_of_adhesion_is_capped": "The calculated work to part is larger than the metal's own work of cohesion, so the work of adhesion is the latter. The work to part is the interface's, and a margin of under about 0.1 J/m² doesn't settle which would break first.", "notes_on_the_results": {"warnings": ["The first layer's atoms have moved sideways against one another by 1.1 Å in rms, so that layer has turned or rearranged under the rest of the film, and the results are for that structure. In PET-MAD this placing takes 2.80 J/m² to part, against a median of 2.80 for all 16.", "Relaxed from where they part, the two sides would give 3.28 J/m². The work to part is less, since a side lies lower when it's relaxed as it was first made."]}, "run_times": ["search of a film's placings with PET-MAD (84 atoms): 45 s on 16 vCPUs (AMD EPYC).", "r²SCAN+rVV10 relaxation of a slab, 5 runs (28 to 84 atoms): 54 to 172 s each on 16 vCPUs (AMD EPYC, Intel Xeon)."]}